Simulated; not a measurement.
{"step": "SiH2OH* → SiH2* + OH*", "face": "Mo(111)", "about": "Part of a network of reactions for the thermal atomic layer deposition of Mo on itself. The slab was cut from the crystal at rev-vdW-DF2's lattice (a = 3.149 Å), and is 9.7 Å thick, with its lowest 50% of atoms held. In rev-vdW-DF2 its surface energy is 8% above that of the lowest face that was tried, (110). In rev-vdW-DF2's tests of this slab with Cl, CO and an adatom, a finer k-mesh than the energies' moved an energy of adsorption by up to 0.03 eV (1.5%), a wider cell (where the site was the same) by 0.010 eV (0.6%), and more held layers by 0.06 eV (3.7%), where the percentages are of those energies' mean size.", "method": "Plane-wave PAW DFT in our DFT code. rev-vdW-DF2 made the structures and vibrations, from starts that learned potentials proposed, and r²SCAN+rVV10, optB88-vdW and RPBE are single points on those structures. optB88-vdW is close kin to rev-vdW-DF2, so their agreement shows little, and RPBE has no dispersion, so it binds large fragments too weakly. A star marks what is adsorbed. Each fragment is alone in its cell on a clean face, where a film that grows is crowded and rough. Energies are electronic, with no zero-point energy unless they say so. The slab is Mo84, with its lowest 42 atoms held, in a cell of 1.20 nm² by 25 Å, with a dipole correction. Its k-mesh is 2×2 shifted for structures and 3×3 shifted for energies, which are extrapolated from a Gaussian smearing of 0.2 eV. Each energy had a search for lower electronic states. rev-vdW-DF2's also tested for a magnet, and the other methods have spin only where it found one. Wavenumbers are with the slab held still, so by the reduced mass the stretch of a bond to one of its atoms is too low, by up to about half where that atom is much the lighter. Reactants and products are each at their lowest found, and apart, from runs that aren't among those timed here. Atoms count as bonded within 1.22 times the sum of their covalent radii plus 0.1 Å, and hollows of different stacking aren't told apart.", "search": "The learned potential PET-MAD began 18 scans and 40 guesses with the bonds half made, and refined the lowest, which it also tried at 24 other places. Another learned potential climbed from 32 copies of the lowest tops. DFT tried 1 of the lowest paths, and a lower one may exist. Moves between sites and conformers are taken to be faster than the step. One calculator jumped between all these structures, which is the likely cause of any warning on its trajectory's energy.", "known_errors": ["Against 15 barriers of small molecules on Ru, Rh, Ir and NiAl, derived from measurements (three are those of functionals that match molecular beams, one of them RPBE), the mean absolute error was 0.41 eV (46% of the mean size) in rev-vdW-DF2, 0.50 (55%) in r²SCAN+rVV10, 0.35 (39%) in optB88-vdW and 0.16 (18%) in RPBE. On average rev-vdW-DF2 put the 7 from the gas 0.56 eV (77%) too low, the 5 splittings on the surface 0.29 eV (31%) too low and the 3 recombinations 0.28 eV (22%) too high. In rev-vdW-DF2, 29 differences between them of over 0.2 eV (0.87 on average) were 58% off, and 86% had the right sign. So rev-vdW-DF2 missed our pass mark (0.2 eV and 25%, with differences under 50% off and 85% right in sign). RPBE met it. Trends between faces are barely tested. No measured case had a halogen, a precursor or a large ligand, or was on Mo or a silicide.", "A random 162 steps were searched again on PET-MAD alone, about three times as hard and from another seed. In rev-vdW-DF2 its top was over 0.1 eV lower (about 14% of a typical barrier) in 24, and that much higher in 11. Only 10 of the lower ones were converged saddles that lead to the products, and those were at most 0.5 eV lower.", "As a test of the program alone, VASP made r²SCAN+rVV10 single points on the same structures for 1099 steps of smaller fragments without spin. Its barriers differed from our DFT code's by a mean 0.004 eV (0.6% of their mean size), and by at most 0.03."], "outcome": "The top is a saddle that was converged on DFT's forces, with a negative curvature along its mode. DFT relaxations from its two sides gave the structures before and after it. Those could stop at 0.05 eV/Å, so either may be a shelf and no true minimum.", "top_above_the_reactants_eV": {"rev-vdW-DF2": 0.6, "r²SCAN+rVV10": 0.69, "optB88-vdW": 0.58, "RPBE": 0.5, "range": "0.19 eV, 32% of their mean size (0.11 eV without RPBE)"}, "reaction_energy_eV": {"rev-vdW-DF2": -0.11, "r²SCAN+rVV10": -0.13, "optB88-vdW": -0.13, "RPBE": -0.12, "range": "0.02 eV, 16% of their mean size (0.02 eV without RPBE)", "signs": "agree"}, "rates": {"about": "By transition-state theory, at kT/h over the highest in free energy of the top and the two sides, with no tunnelling, diffusion or count of equivalent paths. Where two fragments meet, a constant is per site, and is to be multiplied by both coverages. The adsorbate's atoms vibrate harmonically on a rigid slab, with imaginary modes and those under 50 cm⁻¹ raised to that, which understates the entropy of what is loosely bound.", "°C": [200, 300, 400], "forward": {"rev-vdW-DF2_zero_point_change_to_the_top_eV": -0.08, "rev-vdW-DF2_prefactor_over_the_top_at_300_°C_per_s": "1.7e+13", "log10_rate_constant_per_s": {"rev-vdW-DF2": [7.6, 8.7, 9.4], "r²SCAN+rVV10": [6.6, 7.9, 8.7], "optB88-vdW": [7.8, 8.8, 9.5], "RPBE": [8.7, 9.6, 10.2], "range": [2.1, 1.7, 1.5], "range_without_RPBE": [1.2, 0.9, 0.8]}}, "backward": {"rev-vdW-DF2_zero_point_change_to_the_top_eV": -0.02, "rev-vdW-DF2_prefactor_over_the_top_at_300_°C_per_s": "8.4e+12", "log10_rate_constant_per_s": {"rev-vdW-DF2": [5.6, 6.9, 7.9], "r²SCAN+rVV10": [4.4, 6.0, 7.0], "optB88-vdW": [5.6, 6.9, 7.8], "RPBE": [6.6, 7.7, 8.5], "range": [2.2, 1.7, 1.5], "range_without_RPBE": [1.2, 0.9, 0.9]}}}, "in_rev-vdW-DF2": {"apart": {"SiH2OH*": "O to 1 Mo; Si to 7 Mo; H to 1 Mo (×2)", "OH*": "O to 2 Mo", "SiH2*": "Si to 7 Mo; H to 1 Mo (×2)"}, "along_the_path": {"before": {"eV_against_the_top_on_the_structures_mesh": -0.57, "parting_O1–Si3_Å": 1.77, "bonded": "O to 1 Mo; Si to 7 Mo; H to 1 Mo (×2)"}, "top": {"eV_against_the_top_on_the_structures_mesh": 0.0, "parting_O1–Si3_Å": 2.56, "bonded": "O to 1 Mo; Si to 7 Mo; H to 1 Mo (×2)"}, "after": {"eV_against_the_top_on_the_structures_mesh": -0.21, "parting_O1–Si3_Å": 3.33, "bonded": "O to 1 Mo; Si to 7 Mo; H to 1 Mo (×2)"}}, "at_the_top": {"bonds_to_the_slab_Å": {"O1–Mo(s)": [1.99], "Si3–Mo(s)": [2.44, 2.59, 2.6, 2.76, 2.86, 3.03, 3.05], "H4–Mo(s)": [2.02], "H5–Mo(s)": [2.02]}, "own_bonds_Å": {"O1–H2": 0.97, "Si3–H4": 1.61, "Si3–H5": 1.61}, "bader_charge_e": -0.94, "bader_charges_e": {"O1": -1.13, "H2": 0.55, "Si3": 0.84, "H4": -0.6, "H5": -0.61}, "work_function_eV": {"clean": 4.27, "with_it": 4.3}, "d_band_centre_of_the_bonded_atoms_when_clean_eV": -0.17, "largest_move_of_a_slab_atom_Å": 0.2, "wavenumbers_cm-1": "155i 101 169 231 311 339 469 483 502 522 772 1059 1496 1520 3653", "structure_Å": "O1 0.00 0.00 2.11; H2 0.61 -0.58 2.61; Si3 1.41 1.68 0.80; H4 0.81 2.85 1.72; H5 2.67 1.23 1.72; Mo(s) -0.35 -0.36 0.19; Mo(s) 1.32 1.55 -1.63; Mo(s) -1.20 2.01 -0.70; Mo(s) 2.14 -0.88 -0.70; Mo(s) 3.02 3.51 -0.70; Mo(s) 0.47 3.98 0.08; Mo(s) 3.85 1.07 0.09"}}, "run_times": ["a search for a fragment's poses with the learned potential PET-MAD (89 atoms): 151 s on 16 vCPUs (AMD EPYC).", "a search for a step's saddles with the learned potential PET-MAD (89 atoms): 640 s on 16 vCPUs (Intel Xeon).", "rev-vdW-DF2 search for a saddle and its ends in our DFT code, with the learned potential PET-MAD choosing the steps (89 atoms): 1,186 s on 16 vCPUs (Intel Xeon).", "rev-vdW-DF2 relaxation of a slab in our DFT code (84 atoms): 71 s on 16 vCPUs (Intel Xeon).", "rev-vdW-DF2 single point on a slab in our DFT code, with a search for lower electronic states, 3 runs (84 to 89 atoms): 55 to 1,495 s each on 16 vCPUs (AMD EPYC, Intel Xeon).", "r²SCAN+rVV10 single point on a slab in our DFT code, with a search for lower electronic states, 2 runs (84 to 89 atoms): 183 to 210 s each on 16 vCPUs (AMD EPYC).", "optB88-vdW single point on a slab in our DFT code, with a search for lower electronic states, 2 runs (84 to 89 atoms): 81 to 101 s each on 16 vCPUs (AMD EPYC, Intel Xeon).", "RPBE single point on a slab in our DFT code, with a search for lower electronic states, 2 runs (84 to 89 atoms): 64 to 168 s each on 16 vCPUs (AMD EPYC, Intel Xeon).", "searches for saddles and their ends with a learned potential, and not DFT (89 atoms): 29 s on one shared H100.", "rev-vdW-DF2 force constants of an adsorbate by finite differences in our DFT code (89 atoms): 1,790 s on 16 vCPUs (Intel Xeon)."]}